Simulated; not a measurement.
{"formula": "V6MoCr", "space_group": "Cmmm", "property": "relaxed structure and formation energy", "method": {"name": "r²SCAN", "program": "dft", "known_error": "On magnetic metals in our tests, it missed measured formation enthalpies by 0.08 eV per atom and volumes by 2% on average. Its competing phases and elements may have used any of our builds. Put on one zero, their energies agreed within 0.13 meV per atom in nine of ten, but about one magnetic run in fifty ended in another state."}, "notes": ["A learned potential took the relaxation's first steps, and DFT finished it. No distortion of lower symmetry was looked for, except any that an order of spins or orbitals brings, so the crystal may be unstable against one.", "The hull is built from a list of measured and predicted phases of these elements, in the same method. Most of those were relaxed by a learned potential and then loosely by DFT, which in a few left the potential's cell as it was.", "In our tests the cohesive energies of 22 transition metals missed by 0.4 eV per atom on average, and a compound carries its elements' errors in proportion.", "The states at the Fermi level are averaged over about 0.1 eV.", "A label such as V1 counts that element's sites, in the structure's order.", "The formation energy is relative to bcc V, bcc Mo and antiferromagnetic bcc Cr.", "Our list of phases has no other structure of this formula, so none was compared.", "r²SCAN puts the magnetic metals Cr, Fe and Co too low in energy beside many of their compounds, so one that has been made can seem unstable, most of all where that element is among its competing phases. In our tests, the formation energies of CoSb, Co₂P, Zr₂Co, HfCo₂, FeGe, FeSi and Cr₃Si lay about 0.1 to 0.2 eV per atom above measured ones, but those of Pt's alloys with Cr or Fe (CrPt₃, FePt, FePt₃ and Fe₃Pt) lay about as far below.", "r²SCAN can give a metal moments that are too large, or that the real one lacks, and can choose the wrong order."], "structure": {"cell": {"a": 6.008, "b": 8.62, "c": 4.137}, "sites": [["V", "4e", 0.25, 0.25, 0], ["V", "4h", 0.2523, 0, 0.5], ["V", "4j", 0, 0.2554, 0.5], ["Mo", "2a", 0, 0, 0], ["Cr", "2b", 0.5, 0, 0]], "relaxed_in": "r²SCAN", "before_relaxation": {"source": "a calculated one from the Alexandria database", "space_group": "Cmmm", "cell": {"a": 6.029, "b": 8.546, "c": 4.194}, "sites": [["V", "4e", 0.25, 0.25, 0], ["V", "4h", 0.2563, 0, 0.5], ["V", "4j", 0, 0.2534, 0.5], ["Mo", "2a", 0, 0, 0], ["Cr", "2b", 0.5, 0, 0]]}}, "values": {"formation_energy_eV_per_atom": -0.016, "energy_above_hull_meV_per_atom": 35, "cohesive_energy_eV_per_atom": 4.66, "band_gap_eV": 0.0, "states_at_fermi_level_per_eV_per_atom": 1.16, "unenhanced_sommerfeld_coefficient_mJ_per_K2_per_mol_of_atoms": 2.74, "density_g_per_cm3": 7.03, "volume_Å3_per_atom": 13.39, "magnetic_order": "antiferromagnetic", "kind_of_order_is_decided_in_this_method": true, "net_moment_μB_per_formula_unit": 0.0, "dimensions_of_bonding": 3, "is_polar": false, "nearest_neighbours_Å": {"V–Cr": 2.55, "V–Mo": 2.56, "V–V": 2.56}, "neighbours": {"V1": "10 V (4 at 2.56, 4 at 2.99 and 2 at 3.00 Å), 2 Mo at 2.63 Å and 2 Cr at 2.63 Å", "V2": "2 Cr at 2.55 Å, 2 Mo at 2.56 Å and 10 V at 2.58 to 3.03 Å", "V3": "10 V (8 at 2.56 to 2.67 and 2 at 3.01 Å), 2 Cr at 2.95 Å and 2 Mo at 3.02 Å", "Mo": "12 V (4 at 2.56, 4 at 2.63 and 4 at 3.02 Å) and 2 Cr at 3.00 Å", "Cr": "12 V (4 at 2.55, 4 at 2.63 and 4 at 2.95 Å) and 2 Mo at 3.00 Å"}, "lowest_mixture_of_other_formulas": [{"formula": "V14Mo", "space_group": "P-1", "share_of_atoms": 0.675, "formation_energy_eV_per_atom": -0.04, "structure_is_from": "our own calculations"}, {"formula": "V3Mo2", "space_group": "R-3m", "share_of_atoms": 0.2, "formation_energy_eV_per_atom": -0.121, "structure_is_by_analogy": true}, {"formula": "Cr", "share_of_atoms": 0.125}], "energy_above_that_mixture_meV_per_atom": 35}, "run_times": {"relaxation_and_ground_state": ["The learned potential PET-OMat, first guess at the structure, which DFT may not use (8 atoms): 9 s on 4 vCPUs (AMD EPYC).", "r²SCAN single point, 17 runs (8 atoms): from 11 s (420 k-points, light settings) to 35 s (441 k-points, spin-polarised, light settings) on 4 vCPUs (AMD EPYC), summing to 7.0 min.", "r²SCAN single point, 9 runs (spin-polarised): from 14 s (8 atoms, 900 k-points) to 41 s (16 atoms, 432 k-points) on 16 vCPUs (AMD EPYC), summing to 3.2 min.", "r²SCAN relaxation, 10 runs: from 9 s (8 atoms, 441 k-points, 6 steps) to 1.9 min (16 atoms, 432 k-points, spin-polarised, 8 steps) on 16 vCPUs (AMD EPYC), summing to 6.6 min.", "r²SCAN single point (8 atoms, 441 k-points, spin-polarised, light settings): 1.8 min on 16 vCPUs (AMD EPYC).", "r²SCAN single point with band energies (16 atoms, 432 k-points, bands at 197 k-points, spin-polarised): 56 s on 16 vCPUs (AMD EPYC).", "Together these used 3.8 vCPU-hours."]}}